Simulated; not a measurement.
{"title": "Os dissolved in Rh", "series": ["Guests in Rh, on the host's site", "Os in elemental metals, on the host's site"], "method": "Plane-wave PAW DFT in our DFT code, in a neutral periodic cell of the ideal crystal, of fixed size, at 0 K, with no zero-point energy or spin–orbit coupling. The learned potential PET-OMat-S 1.0 proposed starting structures, and gives none of the values. r²SCAN relaxed them with quicker settings: a 2×2×2 k-mesh, a smearing of 0.2 eV, coarser grids, larger cores for a host's late metals, and plane waves that fade out around 390 eV. r²SCAN's energies are single points at those structures, on a 6×6×6 mesh (interpolated from a coarser one) with that cutoff at 570 eV and a search for lower electronic and magnetic states, and are extrapolated from a smearing of 0.1 eV to none. PBEsol, RPBE and optB86b-vdW gave single points on the coarse mesh, with spin only where r²SCAN has moments and with those structures stretched to each one's own lattice, and take r²SCAN's correction for the mesh.", "definitions": "A solution energy is that of putting one guest atom in the crystal, and is positive where that costs energy. The guest comes from hexagonal close-packed Os. A removed host atom joins the host. A relaxation volume is by how much the defect would swell a free crystal, from the cell's pressure. The strain energy is roughly what that swelling would take off the solution energy, and hasn't been taken off. A route's highest saddle includes the making of any vacancy, and so is its activation energy in equilibrium, along its easiest direction. Routes and sites that aren't listed aren't compared, and may be lower.", "known_errors": "These solution energies haven't been checked against measurements. In metals, solutes' activation energies by vacancies were on average 6% off the measured ones, and their differences 74%. That misses our mark for the differences. In tests, a final mesh 1.6 times as dense moved 9 solution energies by 0.03 eV on average (0.9% of their size, and 0.06 eV at most). Cells of twice the size moved 15 solution energies by 0.05 eV on average (1.4% of their size, and 0.19 eV at most). VASP in our DFT code's place moved 9 solution energies by 0.01 eV on average (0.3% of their size, and 0.03 eV at most).", "host": {"name": "Rh", "structure": "face-centred cubic", "space_group": "Fm-3m (225)", "r²SCAN lattice constants, Å": [3.801, 3.801, 3.801], "r²SCAN bulk modulus, GPa": 280, "supercell": "108 sites, at least 11.4 Å from their images"}, "sites": {"on the Rh site": {"solution energy, eV": {"r²SCAN": 0.06, "PBEsol": 0.04, "RPBE": 0.07, "optB86b-vdW": 0.04}, "agreement": "r²SCAN, PBEsol, RPBE and optB86b-vdW put it from 0.04 to 0.07 eV, a spread of 50% of r²SCAN's value.", "in r²SCAN": {"guest's nearest atoms' distances, Å": {"Rh": [2.67, 2.67, 2.67, 2.67, 2.67, 2.67, 2.67, 2.67, 2.67, 2.67, 2.67, 2.67]}, "guest's Bader charge, e": 0.19, "guest's Bader volume, Å³": 14.5, "guest's moment, μB": 0.0, "relaxation volume, Å³": 0.2, "those distances in the perfect crystal, Å": {"Rh": [2.69, 2.69, 2.69, 2.69, 2.69, 2.69, 2.69, 2.69, 2.69, 2.69, 2.69, 2.69]}, "guest's distance from the site, Å": 0.0, "largest move of a host atom, Å": 0.02, "strain energy of the fixed cell, eV": 0.0, "atoms around the guest (x y z from it, Å)": "Rh -1.89 -1.89 0.00; Rh 0.00 1.89 1.89; Rh -1.89 0.00 1.89; Rh -1.89 0.00 -1.89; Rh 0.00 1.89 -1.89; Rh 0.00 -1.89 1.89; Rh 0.00 -1.89 -1.89; Rh 1.89 -1.89 0.00; Rh 1.89 0.00 1.89; Rh 1.89 0.00 -1.89; Rh -1.89 1.89 0.00; Rh 1.89 1.89 0.00"}}}, "compared": {"each route's highest saddle over the guest on its lowest site, eV": {"by vacancies": {"r²SCAN": 4.41, "PBEsol": 4.92, "RPBE": 4.15, "optB86b-vdW": 4.59}}}, "run_times": ["r²SCAN relaxation of the perfect supercell, in our DFT code (108 atoms): 53 s on 16 vCPUs (AMD EPYC).", "r²SCAN single points at the full cutoff, on the fine mesh with a search for lower electronic states, and on the coarse mesh, in our DFT code (108 atoms): 4,341 s on 16 vCPUs (Intel Xeon).", "single points in PBEsol, RPBE, optB86b-vdW, in our DFT code (108 atoms): 980 s on 8 vCPUs (Intel Xeon).", "relaxations of a reference crystal or molecule in each functional, in our DFT code, 4 runs (1 to 2 atoms): 12 to 71 s each on 8 vCPUs (AMD EPYC, Intel Xeon).", "a search for single sites' forms with the learned potential PET-OMat-S 1.0, which only proposes structures (108 atoms): 32 s on 4 vCPUs (Intel Xeon).", "r²SCAN relaxations of one site, in our DFT code (108 atoms): 231 s on 8 vCPUs (AMD EPYC 9755).", "r²SCAN single points at the full cutoff, on the fine mesh with a search for lower electronic states, and on the coarse mesh, in our DFT code (108 atoms): 61 s on one H100.", "single points in PBEsol, RPBE, optB86b-vdW, in our DFT code (108 atoms): 17 s on one H100."]}